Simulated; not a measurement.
{"formula": "C13H8BBr9N6Pd", "space_group": "P-1", "property": "Bader charges", "method": {"name": "r²SCAN+rVV10, with Bader's analysis of the density", "program": "our DFT code", "known_error": "In our tests on over 100 crystals, our DFT code's and VASP's mean charges of an element differed by 0.01 e in the median, and by about 0.3 e at most, in perchlorates, where our DFT code's match a calculation with all the electrons."}, "notes": ["Sites are numbered by element in the order of the structure's list, and are given only where an element's atoms differ by 0.05 e or more.", "A Bader charge is not an oxidation state: in a salt it's usually smaller, and in an alloy it also counts how the atoms share the space.", "Our own script averages the atoms' charges, and gives any maximum of the density on a bond between two like atoms of a non-metal or metalloid to those atoms.", "The remaining notes are on the crystal's structure and ground state.", "In a crystal of molecules, the gap in r²SCAN+rVV10 was typically 35 to 45% narrower than by G₀W₀ in our tests."], "structure": {"cell": {"a": 10.136, "b": 10.27, "c": 12.521, "alpha": 102.07, "beta": 91.4, "gamma": 105.07}, "sites": [["Pd", "2i", 0.2207, 0.287, 0.166], ["B", "2i", 0.3092, 0.079, 0.3003], ["C", "2i", 0.0044, 0.8345, 0.6242], ["C", "2i", 0.0332, 0.2942, 0.0933], ["C", "2i", 0.0536, 0.9766, 0.6293], ["C", "2i", 0.058, 0.9734, 0.341], ["C", "2i", 0.1281, 0.426, 0.1075], ["C", "2i", 0.1854, 0.4835, 0.2169], ["C", "2i", 0.1835, 0.4853, 0.0131], ["C", "2i", 0.2422, 0.0153, 0.0046], ["C", "2i", 0.313, 0.915, 0.0037], ["C", "2i", 0.3488, 0.9268, 0.1135], ["C", "2i", 0.417, 0.5875, 0.6098], ["C", "2i", 0.4883, 0.7151, 0.5922], ["C", "2i", 0.4873, 0.5758, 0.7032], ["N", "2i", 0.1253, 0.1999, 0.3529], ["N", "2i", 0.164, 0.0806, 0.3323], ["N", "2i", 0.2356, 0.0825, 0.1066], ["N", "2i", 0.3014, 0.0267, 0.1743], ["N", "2i", 0.4057, 0.3148, 0.2619], ["N", "2i", 0.4061, 0.2271, 0.3301], ["H", "2i", -0.0017, 0.2329, 0.0111], ["H", "2i", 0.0347, 0.7281, 0.8431], ["H", "2i", 0.1229, 0.4665, 0.2846], ["H", "2i", 0.1327, 0.5641, 1.0017], ["H", "2i", 0.1642, 0.4063, 0.937], ["H", "2i", 0.2731, 0.5739, 0.234], ["H", "2i", 0.2931, 0.5361, 0.028], ["H", "2i", 0.3533, 0.0049, 0.3444], ["Br", "2i", 0.0681, 0.7911, 0.3117], ["Br", "2i", 0.0989, 0.6993, 0.594], ["Br", "2i", 0.1627, 0.0538, 0.8842], ["Br", "2i", 0.2264, 0.0751, 0.6028], ["Br", "2i", 0.2735, 0.4545, 0.5225], ["Br", "2i", 0.3525, 0.7944, 0.8842], ["Br", "2i", 0.4491, 0.8284, 0.1735], ["Br", "2i", 0.4355, 0.4386, 0.7818], ["Br", "2i", 0.4506, 0.7971, 0.4807]], "relaxed_in": "r²SCAN+rVV10", "starting_structure": "a measured one from the Crystallography Open Database"}, "values": {"mean_charges_e": {"Pd": 0.58, "B": 2.18, "C": 0.2, "N": -0.88, "H": -0.03, "Br": 0.01}, "charges_of_unlike_sites_e": {"C1": 0.54, "C2": -0.14, "C3": -0.02, "C4": 0.46, "C5": -0.04, "C6": -0.15, "C7": -0.01, "C8": 0.53, "C9": 0.0, "C10": 0.48, "C11": 0.0, "C12": 0.48, "C13": 0.52, "N1": -0.72, "N2": -1.05, "N3": -0.75, "N4": -1.02, "N5": -0.75, "N6": -1.02, "H1": 0.06, "H2": 0.08, "H3": 0.08, "H4": 0.04, "H5": 0.03, "H6": 0.07, "H7": 0.04, "H8": -0.61, "Br1": 0.0, "Br2": -0.02, "Br3": 0.02, "Br4": 0.0, "Br5": 0.05, "Br6": 0.01, "Br7": 0.03, "Br8": 0.0, "Br9": 0.04}, "mean_basin_volumes_Å3": {"Pd": 19.4, "B": 1.9, "C": 9.4, "N": 11.1, "H": 7.3, "Br": 35.6}}, "ground_state": {"method": "r²SCAN+rVV10", "program": "our DFT code", "energy_above_hull_meV_per_atom": 415, "magnetic_order": "none"}, "notes_on_the_results": {"notes": ["The basins leave out 4% of the cell, where the density is under 0.001 electrons per bohr³."]}, "run_times": {"this_property": ["Our DFT code, r²SCAN+rVV10 single point with Bader charges (76 atoms, 40 k-points): 2.7 min on 16 vCPUs (Intel Xeon)."]}}